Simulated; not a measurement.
{"formula": "Rb4H4Te2O10·10H2O", "space_group": "P-1", "property": "electric field gradients and quadrupole couplings", "method": {"name": "r²SCAN", "program": "dft", "known_error": "In our tests on 74 crystals, 83 quadrupole couplings of various elements lay typically 10% from the measured ones, and within 25% four times in five, though small ones can be far off."}, "notes": ["The gradients are for atoms at rest. Vzz is the tensor's principal value of largest size. A coupling is the size of eQVzz/h, for the isotope's tabulated quadrupole moment Q (Stone, IAEA, INDC(NDS)-0833, 2021). A site's number counts its element's sites in the structure's order.", "Spin–orbit coupling is left out, which can move the gradients at and beside Te. In our tests it moved some heavy elements' by next to nothing, and Bi's in Bi₂Se₃ by over half.", "Our tests had no ²H. Where water or a CH₃, NH₃ or NH₄ group turns, a measured coupling is an average, and can be far smaller.", "The remaining notes are on the crystal's structure and ground state.", "The gap in r²SCAN is typically 20 to 30% too narrow, by our tests."], "caution": "Some of these results are doubtful; see the notes after them.", "structure": {"cell": {"a": 7.071, "b": 8.3, "c": 9.348, "alpha": 101.89, "beta": 98.27, "gamma": 94.76}, "sites": [["Rb", "2i", 0.0564, 0.0434, 0.2056], ["Rb", "2i", 0.4406, 0.6328, 0.7095], ["H", "2i", 0.0047, 0.5579, 0.1834], ["H", "2i", 0.086, 0.8568, 0.5012], ["H", "2i", 0.0974, 0.4525, 0.3734], ["H", "2i", 0.1079, 0.3553, 0.696], ["H", "2i", 0.1781, 0.3326, 0.4739], ["H", "2i", 0.2089, 0.3654, 0.032], ["H", "2i", 0.2111, 0.6594, 0.0202], ["H", "2i", 0.2811, 0.2073, 0.9425], ["H", "2i", 0.3086, 0.642, 0.1752], ["H", "2i", 0.3329, 0.9345, 0.9133], ["H", "2i", 0.3612, 0.736, 0.41], ["H", "2i", 0.4103, 0.8862, 0.0624], ["Te", "2i", 0.368, 0.0718, 0.6105], ["O", "2i", 0.0797, 0.4648, 0.7473], ["O", "2i", 0.1486, 0.1772, 0.5803], ["O", "2i", 0.2091, 0.5877, 0.0903], ["O", "2i", 0.2142, 0.4113, 0.4147], ["O", "2i", 0.2176, 0.8497, 0.5513], ["O", "2i", 0.2157, 0.2474, 0.0266], ["O", "2i", 0.2983, 0.8649, 0.9816], ["O", "2i", 0.3812, 0.0749, 0.8107], ["O", "2i", 0.4048, 0.0526, 0.3997], ["O", "2i", 0.4578, 0.7175, 0.3448]], "relaxed_in": "r²SCAN", "starting_structure": "a calculated one from the Materials Project"}, "values": {"sites": {"Rb1": {"Vzz_1e21_V_per_m2": 3.16, "asymmetry": 0.83, "Vzz_axis": "at 83° to its shortest bond (to O)", "isotope": "87Rb", "quadrupole_coupling_size_MHz": 10.2, "highest_NQR_line_MHz": 5.65}, "Rb2": {"Vzz_1e21_V_per_m2": -3.68, "asymmetry": 0.44, "Vzz_axis": "at 16° to its shortest bond (to O)", "isotope": "87Rb", "quadrupole_coupling_size_MHz": 11.9, "highest_NQR_line_MHz": 6.13}, "H1": {"Vzz_1e21_V_per_m2": 3.53, "asymmetry": 0.11, "isotope": "2H", "quadrupole_coupling_size_MHz": 0.244, "highest_NQR_line_MHz": 0.19}, "H2": {"Vzz_1e21_V_per_m2": 3.04, "asymmetry": 0.09, "isotope": "2H", "quadrupole_coupling_size_MHz": 0.21, "highest_NQR_line_MHz": 0.162}, "H3": {"Vzz_1e21_V_per_m2": 3.51, "asymmetry": 0.12, "isotope": "2H", "quadrupole_coupling_size_MHz": 0.243, "highest_NQR_line_MHz": 0.189}, "H4": {"Vzz_1e21_V_per_m2": 3.14, "asymmetry": 0.13, "isotope": "2H", "quadrupole_coupling_size_MHz": 0.217, "highest_NQR_line_MHz": 0.17}, "H5": {"Vzz_1e21_V_per_m2": 3.44, "asymmetry": 0.11, "isotope": "2H", "quadrupole_coupling_size_MHz": 0.237, "highest_NQR_line_MHz": 0.184}, "H6": {"Vzz_1e21_V_per_m2": 3.58, "asymmetry": 0.11, "isotope": "2H", "quadrupole_coupling_size_MHz": 0.247, "highest_NQR_line_MHz": 0.192}, "H7": {"Vzz_1e21_V_per_m2": 3.78, "asymmetry": 0.11, "isotope": "2H", "quadrupole_coupling_size_MHz": 0.261, "highest_NQR_line_MHz": 0.203}, "H8": {"Vzz_1e21_V_per_m2": 3.32, "asymmetry": 0.12, "isotope": "2H", "quadrupole_coupling_size_MHz": 0.23, "highest_NQR_line_MHz": 0.179}, "H9": {"Vzz_1e21_V_per_m2": 3.24, "asymmetry": 0.13, "isotope": "2H", "quadrupole_coupling_size_MHz": 0.224, "highest_NQR_line_MHz": 0.175}, "H10": {"Vzz_1e21_V_per_m2": 3.12, "asymmetry": 0.14, "isotope": "2H", "quadrupole_coupling_size_MHz": 0.216, "highest_NQR_line_MHz": 0.169}, "H11": {"Vzz_1e21_V_per_m2": 3.53, "asymmetry": 0.11, "isotope": "2H", "quadrupole_coupling_size_MHz": 0.244, "highest_NQR_line_MHz": 0.19}, "H12": {"Vzz_1e21_V_per_m2": 3.05, "asymmetry": 0.15, "isotope": "2H", "quadrupole_coupling_size_MHz": 0.21, "highest_NQR_line_MHz": 0.166}, "Te": {"Vzz_1e21_V_per_m2": 13.1, "asymmetry": 0.47}, "O1": {"Vzz_1e21_V_per_m2": -12.6, "asymmetry": 0.86, "isotope": "17O", "quadrupole_coupling_size_MHz": 7.8, "highest_NQR_line_MHz": 2.11}, "O2": {"Vzz_1e21_V_per_m2": 13.5, "asymmetry": 0.04, "isotope": "17O", "quadrupole_coupling_size_MHz": 8.35, "highest_NQR_line_MHz": 2.5}, "O3": {"Vzz_1e21_V_per_m2": -12.9, "asymmetry": 0.85, "isotope": "17O", "quadrupole_coupling_size_MHz": 7.96, "highest_NQR_line_MHz": 2.16}, "O4": {"Vzz_1e21_V_per_m2": -13.1, "asymmetry": 0.9, "isotope": "17O", "quadrupole_coupling_size_MHz": 8.09, "highest_NQR_line_MHz": 2.17}, "O5": {"Vzz_1e21_V_per_m2": -11.1, "asymmetry": 0.93, "isotope": "17O", "quadrupole_coupling_size_MHz": 6.84, "highest_NQR_line_MHz": 1.83}, "O6": {"Vzz_1e21_V_per_m2": -12.9, "asymmetry": 0.86, "isotope": "17O", "quadrupole_coupling_size_MHz": 7.99, "highest_NQR_line_MHz": 2.16}, "O7": {"Vzz_1e21_V_per_m2": -12.8, "asymmetry": 0.82, "isotope": "17O", "quadrupole_coupling_size_MHz": 7.91, "highest_NQR_line_MHz": 2.16}, "O8": {"Vzz_1e21_V_per_m2": 13.4, "asymmetry": 0.03, "isotope": "17O", "quadrupole_coupling_size_MHz": 8.29, "highest_NQR_line_MHz": 2.49}, "O9": {"Vzz_1e21_V_per_m2": -10.9, "asymmetry": 0.96, "isotope": "17O", "quadrupole_coupling_size_MHz": 6.76, "highest_NQR_line_MHz": 1.8}, "O10": {"Vzz_1e21_V_per_m2": -12.3, "asymmetry": 0.81, "isotope": "17O", "quadrupole_coupling_size_MHz": 7.59, "highest_NQR_line_MHz": 2.07}}}, "ground_state": {"method": "r²SCAN", "program": "dft", "energy_above_hull_meV_per_atom": 0, "magnetic_order": "none"}, "notes_on_the_results": {"notes": ["Where the asymmetry is near 1, Vzz's sign and axis say little."]}, "run_times": {"this_property": ["r²SCAN single point with electric field gradients (50 atoms, 80 k-points): 22 s on 16 vCPUs (AMD EPYC)."]}}